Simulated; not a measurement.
{"formula": "Hf4Ru5Sn", "space_group": "P4/mmm", "property": "electric field gradients and quadrupole couplings", "method": {"name": "r²SCAN", "program": "dft", "known_error": "In our tests on 74 crystals, 83 quadrupole couplings of various elements lay typically 10% from the measured ones, and within 25% four times in five, though small ones can be far off."}, "notes": ["The gradients are for atoms at rest. Vzz is the tensor's principal value of largest size. A coupling is the size of eQVzz/h, for the isotope's tabulated quadrupole moment Q (Stone, IAEA, INDC(NDS)-0833, 2021). A site's number counts its element's sites in the structure's order.", "Spin–orbit coupling is left out, which can move the gradients at and beside Hf and Sn. In our tests it moved some heavy elements' by next to nothing, and Bi's in Bi₂Se₃ by over half."], "caution": "Some of these results are doubtful; see the notes after them.", "values": {"sites": {"Hf1": {"Vzz_1e21_V_per_m2": 0.53, "asymmetry": 0.0, "Vzz_axis": "along c", "isotope": "177Hf", "quadrupole_coupling_size_MHz": 43.2, "highest_NQR_line_MHz": 9.25}, "Hf2": {"Vzz_1e21_V_per_m2": 5.87, "asymmetry": 0.0, "Vzz_axis": "along c", "isotope": "177Hf", "quadrupole_coupling_size_MHz": 478, "highest_NQR_line_MHz": 102}, "Ru1": {"Vzz_1e21_V_per_m2": -0.5, "asymmetry": 0.0, "isotope": "101Ru", "quadrupole_coupling_size_MHz": 5.6, "highest_NQR_line_MHz": 1.68}, "Ru2": {"Vzz_1e21_V_per_m2": -0.11, "asymmetry": 0.0, "isotope": "101Ru", "quadrupole_coupling_size_MHz": 1.19, "highest_NQR_line_MHz": 0.357}, "Ru3": {"Vzz_1e21_V_per_m2": -6.15, "asymmetry": 0.0, "isotope": "101Ru", "quadrupole_coupling_size_MHz": 68.4, "highest_NQR_line_MHz": 20.5}, "Sn": {"Vzz_1e21_V_per_m2": -7.86, "asymmetry": 0.0}}}, "structure": {"cell": {"a": 3.234, "c": 16.016}, "sites": [["Hf", "2g", 0, 0, 0.1005], ["Hf", "2g", 0, 0, 0.3023], ["Ru", "1c", 0.5, 0.5, 0], ["Ru", "2h", 0.5, 0.5, 0.2013], ["Ru", "2h", 0.5, 0.5, 0.4012], ["Sn", "1b", 0, 0, 0.5]], "relaxed_in": "r²SCAN", "starting_structure": "a calculated one from the Alexandria database"}, "ground_state": {"method": "r²SCAN", "program": "dft", "energy_above_hull_meV_per_atom": 55, "magnetic_order": "none"}, "notes_on_the_results": {"notes": ["At Hf1, a coarser mesh of k-points changes the gradient by 20%.", "At Ru1, Ru2, Ru3 and Sn, a coarser mesh of k-points may change the gradient by up to a quarter, or by 0.04 × 10²¹ V/m² where it is small."]}, "run_times": {"this_property": ["r²SCAN single point with electric field gradients, 2 runs (10 atoms): 10 s (1,176 k-points) and 18 s (2,352 k-points) on 16 vCPUs (AMD EPYC)."]}}